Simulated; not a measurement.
{"formula": "ZrMnNi4", "space_group": "F-43m", "property": "electric field gradients and quadrupole couplings", "method": {"name": "r²SCAN", "program": "our DFT code", "known_error": "In our tests on 74 crystals, none a known magnet or with a U, 83 quadrupole couplings lay typically 10% from the measured ones, but small ones can be far off, and in four salts with nearly degenerate d orbitals Fe's Mössbauer splittings were mostly 1.6 to 3 times too large."}, "notes": ["The gradients are for atoms at rest. Vzz is the tensor's principal value of largest size. A coupling is the size of eQVzz/h, for the isotope's tabulated quadrupole moment Q (Stone, IAEA, INDC(NDS)-0833, 2021).", "The gradient at Ni is less sure than the known error says. In our repeats of gradients over 0.3 × 10²¹ V/m² that passed our other checks, our DFT code's and VASP's sizes differed by over a quarter at 17 of 48 sites of Ni and 12 of 44 of Ir, against 4% of all others.", "The gradients are those of the magnetic state, whose order, uneven filling of the orbitals or slight distortion can give a site a gradient or an asymmetry that the structure's symmetry forbids. Where it makes a site's atoms differ, the largest is given. An NQR line leaves out the hyperfine field of that order, which would split it.", "The remaining notes are on the crystal's structure and ground state.", "r²SCAN can give a metal moments that are too large, or that the real one lacks, and can choose the wrong order."], "values": {"sites": {"Zr": {"Vzz_1e21_V_per_m2": 0.0}, "Mn": {"Vzz_1e21_V_per_m2": 0.0}, "Ni": {"Vzz_1e21_V_per_m2": -3.32, "asymmetry": 0.0, "Vzz_axis": "along ⟨111⟩", "isotope": "61Ni", "quadrupole_coupling_size_MHz": 13.0, "highest_NQR_line_MHz": 6.5}}}, "structure": {"cell": {"a": 6.745}, "sites": [["Zr", "4a", 0, 0, 0], ["Mn", "4c", 0.25, 0.25, 0.25], ["Ni", "16e", 0.6241, 0.6241, 0.6241]], "relaxed_in": "r²SCAN", "starting_structure": "a calculated one from the Alexandria database"}, "ground_state": {"method": "r²SCAN", "program": "our DFT code", "energy_above_hull_meV_per_atom": 0, "magnetic_order": "ferromagnetic"}, "notes_on_the_results": {"notes": ["Among the atoms of Ni, Vzz lies along 4 different directions.", "By Löwdin's projections, Ni's d orbitals hold 8.84 electrons, and dxy + dx²−y² − (dxz + dyz)/2 − dz² is +0.04, with z along the axis of Vzz. These counts move charge from anions to cations, so they compare only between sites with like neighbours, and to about 0.03 electron. A positive imbalance makes Vzz more positive, but uneven p orbitals, which aren't counted, often outweigh it."]}, "run_times": {"this_property": ["Our DFT code, r²SCAN single point with electric field gradients, 2 runs (6 atoms, spin-polarised): 66 s (13×13×13 k-mesh) and 1.7 min (17×17×17 k-mesh) on 4 vCPUs (AMD EPYC).", "Our DFT code, r²SCAN single point (6 atoms, 11×11×11 k-mesh, spin-polarised): 59 s on 4 vCPUs (AMD EPYC).", "Together these used 15 vCPU-minutes."]}}